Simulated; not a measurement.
{"formula": "Ca2Pd2Si", "space_group": "Immm", "property": "relaxed structure and formation energy", "method": {"name": "r²SCAN", "program": "dft", "known_error": "On alloys and other crystals with few anions or none in our tests, it missed measured formation enthalpies by 0.05 eV per atom and volumes by 1.5% on average. Its competing phases and elements may have used any of our builds. Put on one zero, their energies agreed within 0.13 meV per atom in nine of ten, but about one magnetic run in fifty ended in another state."}, "notes": ["A learned potential took the relaxation's first steps, and DFT finished it. No distortion of lower symmetry was looked for, except any that an order of spins or orbitals brings, so the crystal may be unstable against one.", "The hull is built from a list of measured and predicted phases of these elements, in the same method. Most of those were relaxed by a learned potential and then loosely by DFT, which in a few left the potential's cell as it was.", "In our tests the cohesive energies of 22 transition metals missed by 0.4 eV per atom on average, and a compound carries its elements' errors in proportion.", "The states at the Fermi level are averaged over about 0.1 eV.", "The formation energy is relative to fcc Ca, fcc Pd (ferromagnetic in r²SCAN, unlike the real metal; the moments lower that metal by about 10 meV per Pd atom) and diamond Si."], "structure": {"cell": {"a": 4.132, "b": 5.58, "c": 8.989}, "sites": [["Ca", "4i", 0, 0, 0.3045], ["Pd", "4g", 0, 0.2463, 0], ["Si", "2b", 0, 0.5, 0.5]], "relaxed_in": "r²SCAN", "before_relaxation": {"source": "a calculated one from the Alexandria database", "space_group": "Immm", "cell": {"a": 4.136, "b": 5.625, "c": 9.07}, "sites": [["Ca", "4i", 0, 0, 0.3028], ["Pd", "4g", 0, 0.249, 0], ["Si", "2b", 0, 0.5, 0.5]]}}, "values": {"formation_energy_eV_per_atom": -0.79, "energy_above_hull_meV_per_atom": 39, "cohesive_energy_eV_per_atom": 4.2, "band_gap_eV": 0.0, "states_at_fermi_level_per_eV_per_atom": 0.43, "unenhanced_sommerfeld_coefficient_mJ_per_K2_per_mol_of_atoms": 1.0, "density_g_per_cm3": 5.15, "volume_Å3_per_atom": 20.73, "magnetic_order": "none", "dimensions_of_bonding": 3, "is_polar": false, "nearest_neighbours_Å": {"Pd–Si": 2.48, "Ca–Pd": 3.06}, "neighbours": {"Ca": "6 Pd at 3.06 Å, 4 Si (2 at 3.30 and 2 at 3.43 Å) and 5 Ca (1 at 3.52 and 4 at 3.61 Å)", "Pd": "2 Si at 2.48 Å (113° apart), 2 Pd at 2.75 and 2.83 Å and 6 Ca at 3.06 Å", "Si": "4 Pd at 2.48 Å and 8 Ca (4 at 3.30 and 4 at 3.43 Å) [icosahedron]"}, "lowest_mixture_of_other_formulas": [{"formula": "Ca4Pd4Si3", "space_group": "C2/c", "share_of_atoms": 0.367, "formation_energy_eV_per_atom": -0.845, "structure_is_from": "the Materials Project"}, {"formula": "Ca10Pd7Si3", "space_group": "P6_3/mcm", "share_of_atoms": 0.333, "formation_energy_eV_per_atom": -0.73, "structure_is_by_analogy": true}, {"formula": "Ca2Pd3Si", "space_group": "R-3m", "share_of_atoms": 0.3, "formation_energy_eV_per_atom": -0.824, "structure_is_by_analogy": true}], "energy_above_that_mixture_meV_per_atom": 11}, "notes_on_the_results": {"notes": ["The crystal lies 39 meV per atom above another structure of this formula, one built by analogy with a form of Ca₂Pd₂Ge, in space group Fdd2. That structure has a formation energy of −0.829 eV per atom and 21.0 Å³ per atom, and is listed with 10 atoms in its primitive cell. On its own mesh of k-points, that structure's gap is zero in r²SCAN.", "No lower state came from starting with parallel spins."]}, "run_times": {"relaxation_and_ground_state": ["The learned potential PET-MAD, first guess at the structure, which DFT may not use (5 atoms): 16 s on 4 vCPUs (Intel Xeon).", "r²SCAN single point, 5 runs (5 atoms): from 6 s (320 k-points, light settings) to 16 s (864 k-points) on 4 vCPUs (Intel Xeon), summing to 54 s.", "r²SCAN relaxation (5 atoms, 432 k-points, 4 steps): 10 s on 4 vCPUs (Intel Xeon).", "r²SCAN single point with band energies (5 atoms, 480 k-points, bands at 313 k-points): 15 s on 4 vCPUs (Intel Xeon).", "Together these used 6.3 vCPU-minutes."]}}